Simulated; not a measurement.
{"formula": "Sc3Ni2Si4", "space_group": "Pnma", "property": "surface energy and work function", "of": {"face": "(1 0 0)", "termination": "half a plane of Sc, with Sc at 0.60 Å beneath it as cut"}, "method": {"name": "r²SCAN on a slab", "program": "dft", "known_error": "In our r²SCAN tests, work functions were 0.2 eV too low on average and up to 0.7 (37 faces of 16 crystals), and five elements' mean surface energies within 21% of measurement; compounds' are untested."}, "notes": ["The slab has no spin, so any moment that Ni would take up at the face is left out.", "The surface stress is rough: in our test on one face of a metal, it went from 0.8 to 1.9 N/m with the mesh and the thickness.", "The cut leaves half of one plane on each side, and a face that ends in a whole plane can have very different values.", "The cut breaks 29.6 Sc–Si (2.81 to 2.90 Å), 12.7 Sc–Ni (2.86 to 3.27 Å), 12.7 Sc–Sc (3.20 to 3.57 Å) and 4.2 Si–Si (2.41 Å) bonds per nm², for the two new faces together.", "The slab is bare and stoichiometric. A learned potential (PET-OMat) chose its cut and starting positions, from which r²SCAN relaxed it. A reconstruction may have been missed, and no other thickness was tried."], "structure": {"cell": {"a": 11.653, "b": 3.965, "c": 11.911}, "sites": [["Sc", "4c", 0.0187, 0.25, 0.1862], ["Sc", "4c", 0.2466, 0.25, 0.3497], ["Sc", "4c", 0.305, 0.25, 0.0799], ["Ni", "4c", 0.4111, 0.25, 0.5274], ["Ni", "4c", 0.4522, 0.25, 0.8654], ["Si", "4c", 0.0568, 0.25, 0.4668], ["Si", "4c", 0.1083, 0.25, 0.9371], ["Si", "4c", 0.1236, 0.25, 0.7343], ["Si", "4c", 0.3275, 0.25, 0.702]], "relaxed_in": "r²SCAN", "starting_structure": "a calculated one from the Materials Project", "slab": {"atoms": 36, "thickness_A": 11.7, "surface_cell": {"a": 3.97, "b": 11.91, "gamma": 90.0}}}, "values": {"surface_energy_J_per_m2": 1.87, "work_function_eV": 3.52, "tensile_surface_stress_averaged_over_directions_N_per_m": 1.0, "outer_atoms_move_out_from_slab_middle_A": {"Sc": -0.07}}, "ground_state": {"method": "r²SCAN", "program": "dft", "energy_above_hull_meV_per_atom": 0, "magnetic_order": "none"}, "run_times": {"this_property": ["The learned potential PET-OMat, first guess at the structure, which DFT may not use (36 atoms): 9 s on 4 vCPUs (AMD EPYC).", "The learned potential PET-OMat, screening and relaxations of candidate slabs, 4 runs: from 65 s (at most 112 atoms, 1 face) to 3.5 min (at most 112 atoms, 11 faces) on 16 vCPUs (Intel Xeon), summing to 8.0 min.", "r²SCAN relaxation in a fixed cell, 4 runs (cell with vacuum, 5 steps): from 36 s (36 atoms, 40 k-points) to 3.2 min (72 atoms, 30 k-points) on 16 vCPUs, summing to 6.9 min.", "r²SCAN single point, 7 runs: from 28 s (36 atoms, 420 k-points) to 3.3 min (72 atoms, 56 k-points, cell with vacuum) on 16 vCPUs, summing to 11 min.", "Together these used 6.9 vCPU-hours.", "These runs were for 4 cuts of its faces together."]}}